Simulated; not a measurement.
{"formula": "LaScS3", "space_group": "Pnma", "property": "band gap", "method": {"name": "HSE06, without phonons or spin–orbit coupling, but for the values that name the coupling", "program": "dft", "known_error": "In our tests on 27 semiconductors to which it gave under 1 eV, HSE06 missed the measured gap by 0.2 eV on average."}, "caution": "The crystal's structure or ground state is in some doubt; see the notes after the results.", "structure": {"cell": {"a": 8.124, "b": 3.952, "c": 13.515}, "sites": [["La", "4c", 0.0825, 0.25, 0.1735], ["Sc", "4c", 0.3393, 0.25, 0.9457], ["S", "4c", 0.1924, 0.25, 0.7836], ["S", "4c", 0.3413, 0.25, 0.5149], ["S", "4c", 0.481, 0.25, 0.113]], "relaxed_in": "r²SCAN", "starting_structure": "a calculated one from the Alexandria database"}, "values": {"band_gap_eV": 0.98, "gap_type": "direct", "valence_top_at": "Γ", "conduction_bottom_at": "Γ", "least_direct_gap_eV": 0.98, "band_gap_with_spin_orbit_eV": 0.97}, "ground_state": {"method": "r²SCAN", "program": "dft", "energy_above_hull_meV_per_atom": 33, "band_gap_eV": 0.54, "magnetic_order": "none"}, "notes_on_the_results": {"notes": ["The gap with spin–orbit coupling is HSE06's, less the 0.01 eV that the coupling takes from the gap in r²SCAN on this structure.", "The remaining notes are on the crystal's structure and ground state.", "The crystal lies 33 meV per atom above another structure of this formula, one from the Materials Project in space group Pnma too but with its atoms arranged differently."]}, "run_times": {"this_property": ["HSE06 single point with band energies (20 atoms, 32 k-points, bands at 1 k-point): 20 s on 32 vCPUs (AMD EPYC).", "r²SCAN+SOC single point with band energies (20 atoms, 36 k-points, with a search for the band edges over many further k-points): 29 s on 16 vCPUs (AMD EPYC).", "Together these used 18 vCPU-minutes.", "Of these, the runs added for a study of the band edges with spin–orbit coupling (methods run: r²SCAN+SOC) used 7.7 vCPU-minutes.", "A calculation may also rest on runs that weren't added for it."]}}